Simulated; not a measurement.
{"material": "amorphous Si₆₇B₃₃ oxynitride with 14% N", "family": "silicate glasses and oxynitrides", "design": {"base": "Si", "second": "B", "second_percent": 33, "third": null, "third_percent": 0, "fourth": null, "fourth_percent": 0, "nitrogen": 14}, "nominal_atomic_percent": {"B": 12.15, "N": 8.84, "O": 54.32, "Si": 24.68}, "method": "One cell of this glass, which learned potentials quenched from the melt and DFT then relaxed. One cell's values scatter about the glass's. Springs kept the hot anions from pairing. So fast a quench leaves more disorder than a real glass has, and the composition may really crystallise or unmix. VASP then calculated the cells in r²SCAN+rVV10 at one k-point, without spin. A cell counts as relaxed if no force is over 0.15 eV/Å. A learned potential proposes how the ions follow a strain or a field, and directions in which it slides are pinned. That can leave one cell's modulus a fifth too high. The moduli are Voigt's averages, an upper bound. Neighbours are counted within 1.32 times the cation's usual distance to its three nearest anions, and their means are over the cations. The mean bond length averages each kind of bond's median. The formation energy is from the elements' crystals and molecules, whose runs had their own cutoff and k-meshes, with no correction. The electrons' responses are plain r²SCAN's. The spectrum is of independent electrons on a finer mesh, with the empty bands raised by HSE06's shift. Tauc's line is fitted where α is 30,000 to 200,000 per cm, and no gap is given where it ends well below the cells' lowest transitions. The index is at 633 nm, from ε∞ in a finite field, with that spectrum's dispersion.", "check_against_measurements": {"summary": "Against measurements on dense films and bulk glasses of oxides and oxynitrides, this method's mean error, and its root-mean-square error in a change, were: density 1% low and 5% (45 cases); Young's modulus 18% low and 21% (29 cases); index 1% high and 3% (34 cases); dielectric constant κ 3% low and 37% (76 cases); Tauc gap 13% low and 23% (31 cases, and 1 with no value). Over amorphous materials of all sorts, they were 1% high and 2% for 50 bond lengths, and 1% high and 13% for 53 coordination numbers. No formation energy or thermal conductivity was compared.", "properties": {"density": {"bar": "met", "least_change_taken_as_resolved": "12%"}, "Young's modulus": {"bar": "missed, with an error in a change of 21% (23% among films), against a bar of 11% and 64% for predicting no change", "least_change_taken_as_resolved": "26%"}, "refractive index": {"bar": "missed, with an error in a change of 4.1% among films, against a bar of 3.5% and 19% for predicting no change", "least_change_taken_as_resolved": "7%"}, "dielectric constant κ": {"bar": "missed, with an error in a change of 37% (45% among films), against a bar of 15% and 90% for predicting no change", "least_change_taken_as_resolved": "57%"}, "Tauc gap": {"bar": "missed, with an error in a change of 23%, against a bar of 9% and 39% for predicting no change", "least_change_taken_as_resolved": "26%"}, "mean bond length": {"bar": "missed, with an error in a change of 2.7% among films, against a bar of 2% and 22% for predicting no change", "least_change_taken_as_resolved": "4%"}, "mean coordination number": {"bar": "missed, with an error in a change of 13% (15% among films), against a bar of 10% and 69% for predicting no change", "least_change_taken_as_resolved": "17%"}}}, "caution": "Some of these results are doubtful; see the notes after them.", "atoms_in_the_cell": {"B": 13, "N": 9, "O": 56, "Si": 25}, "density_g_per_cm3": 2.275, "youngs_modulus_gpa": 74.47, "mean_coordination": 3.658, "mean_bond_length_angstrom": 1.571, "formation_energy_ev_per_atom": -2.527, "static_dielectric_constant": 4.208, "refractive_index": 1.543, "tauc_gap_ev": 6.221, "bulk_modulus_gpa": 48.808, "shear_modulus_gpa": 29.891, "electronic_dielectric_constant": 2.349, "hse06_gap_between_levels_at_gamma_ev": 5.353, "failures": [], "structure_from_the_learned_potential": {"cubic_cell_side_angstrom": 11.108, "positions_angstrom": {"B": [[3.589, 10.38, 8.184], [9.688, 10.092, 4.62], [0.731, 6.958, 9.967], [6.501, 0.503, 5.116], [3.853, 5.896, 7.918], [11.058, 4.283, 6.051], [10.937, 0.685, 9.902], [4.685, 10.588, 6.605], [6.129, 5.361, 8.893], [0.189, 3.395, 2.16], [8.926, 1.972, 9.294], [6.872, 2.43, 3.702], [1.389, 2.416, 5.4]], "N": [[1.26, 3.713, 5.869], [1.581, 1.267, 4.915], [5.039, 5.078, 7.968], [8.539, 2.363, 10.636], [5.301, 5.802, 2.625], [6.762, 0.966, 3.733], [6.624, 9.268, 10.206], [10.632, 0.379, 0.19], [5.016, 9.827, 7.802]], "O": [[4.758, 10.647, 0.811], [8.761, 4.958, 0.09], [5.789, 3.205, 3.404], [10.971, 6.341, 10.82], [0.165, 9.134, 1.724], [5.397, 10.906, 5.446], [1.005, 0.331, 2.506], [10.088, 7.441, 3.449], [9.774, 7.798, 7.23], [0.654, 6.85, 8.601], [1.554, 7.893, 3.714], [8.071, 3.012, 3.964], [3.255, 1.417, 2.727], [3.647, 0.257, 9.33], [10.699, 2.914, 1.036], [8.083, 7.86, 5.28], [10.526, 3.9, 3.175], [1.552, 3.387, 2.228], [8.741, 5.461, 4.409], [1.087, 0.737, 9.411], [5.496, 5.355, 5.353], [3.653, 6.824, 8.868], [6.265, 2.954, 6.847], [10.957, 5.571, 6.468], [2.117, 10.496, 0.312], [6.65, 3.801, 1.058], [4.05, 3.643, 1.501], [3.093, 5.263, 4.358], [5.828, 8.603, 1.754], [3.871, 3.466, 6.093], [8.931, 1.354, 2.128], [3.157, 8.682, 1.939], [1.724, 7.716, 10.445], [9.526, 5.582, 8.726], [3.97, 8.662, 10.582], [3.425, 11.027, 6.872], [7.64, 7.145, 2.759], [9.286, 10.062, 5.914], [10.965, 9.729, 4.32], [6.554, 6.667, 8.965], [9.954, 1.093, 9.068], [8.684, 7.485, 10.322], [6.504, 6.688, 0.353], [8.364, 2.495, 8.166], [7.362, 10.66, 1.379], [6.72, 4.324, 9.593], [2.922, 10.158, 3.99], [4.158, 7.649, 4.226], [6.799, 0.555, 8.568], [9.969, 3.557, 5.671], [2.615, 1.941, 0.163], [8.809, 10.287, 3.58], [2.6, 9.347, 8.459], [7.419, 0.897, 6.063], [2.877, 5.721, 6.951], [7.613, 9.197, 7.708]], "Si": [[9.631, 1.736, 0.74], [2.459, 0.707, 10.254], [2.855, 2.577, 1.66], [5.457, 4.135, 2.112], [6.281, 7.049, 1.911], [0.59, 10.607, 1.214], [9.306, 3.972, 4.244], [5.266, 4.173, 6.535], [8.635, 8.727, 6.564], [2.23, 0.486, 3.62], [7.921, 0.232, 2.737], [3.008, 8.599, 3.551], [8.631, 7.006, 4.006], [6.48, 10.019, 8.583], [7.064, 7.585, 10.204], [0.138, 8.527, 3.266], [6.182, 9.817, 0.695], [7.161, 1.707, 7.438], [2.736, 4.584, 5.8], [3.542, 9.578, 0.695], [9.466, 6.066, 10.292], [7.616, 3.855, 10.869], [10.467, 6.447, 7.716], [4.537, 6.03, 4.176], [2.95, 8.141, 9.435]]}}, "structure_relaxed_by_dft": {"cubic_cell_side_angstrom": 11.082, "positions_angstrom": {"B": [[3.587, 10.36, 8.166], [9.69, 10.083, 4.618], [0.732, 6.938, 9.973], [6.469, 0.471, 5.082], [3.843, 5.889, 7.884], [11.028, 4.275, 6.022], [10.918, 0.674, 9.873], [4.668, 10.539, 6.579], [6.12, 5.349, 8.857], [0.172, 3.403, 2.148], [8.909, 1.965, 9.253], [6.83, 2.422, 3.692], [1.364, 2.405, 5.375]], "N": [[1.255, 3.718, 5.819], [1.525, 1.233, 4.932], [5.029, 5.069, 7.934], [8.517, 2.353, 10.595], [5.296, 5.793, 2.607], [6.734, 0.957, 3.712], [6.612, 9.255, 10.183], [10.602, 0.365, 0.185], [4.997, 9.785, 7.783]], "O": [[4.754, 10.633, 0.82], [8.728, 4.945, 0.118], [5.74, 3.194, 3.399], [10.952, 6.309, 10.826], [0.183, 9.098, 1.722], [5.383, 10.817, 5.412], [1.01, 0.339, 2.495], [10.071, 7.422, 3.458], [9.729, 7.769, 7.223], [0.643, 6.847, 8.603], [1.565, 7.856, 3.721], [8.016, 3.017, 3.967], [3.245, 1.435, 2.76], [3.666, 0.264, 9.317], [10.681, 2.913, 1.01], [8.055, 7.867, 5.258], [10.46, 3.91, 3.145], [1.535, 3.386, 2.244], [8.706, 5.454, 4.424], [1.103, 0.721, 9.398], [5.493, 5.346, 5.329], [3.636, 6.803, 8.848], [6.262, 2.953, 6.805], [10.922, 5.553, 6.463], [2.121, 10.459, 0.314], [6.629, 3.775, 1.058], [4.023, 3.651, 1.485], [3.099, 5.245, 4.311], [5.826, 8.589, 1.756], [3.862, 3.454, 6.062], [8.915, 1.379, 2.131], [3.163, 8.658, 1.949], [1.729, 7.699, 10.446], [9.509, 5.552, 8.728], [3.978, 8.639, 10.564], [3.418, 11.016, 6.851], [7.639, 7.125, 2.733], [9.291, 10.045, 5.915], [10.964, 9.712, 4.309], [6.555, 6.655, 8.923], [9.946, 1.099, 9.03], [8.675, 7.471, 10.306], [6.482, 6.67, 0.336], [8.344, 2.481, 8.124], [7.376, 10.639, 1.368], [6.71, 4.315, 9.562], [2.913, 10.14, 3.991], [4.172, 7.641, 4.232], [6.755, 0.565, 8.547], [9.939, 3.537, 5.652], [2.6, 1.927, 0.186], [8.805, 10.278, 3.581], [2.588, 9.335, 8.459], [7.376, 0.874, 6.039], [2.872, 5.716, 6.908], [7.596, 9.19, 7.69]], "Si": [[9.611, 1.733, 0.73], [2.471, 0.701, 10.239], [2.838, 2.58, 1.678], [5.434, 4.124, 2.102], [6.273, 7.031, 1.895], [0.591, 10.577, 1.212], [9.261, 3.963, 4.235], [5.257, 4.163, 6.505], [8.616, 8.719, 6.55], [2.211, 0.493, 3.637], [7.917, 0.242, 2.733], [3.01, 8.582, 3.561], [8.608, 6.992, 3.998], [6.459, 9.999, 8.564], [7.054, 7.572, 10.169], [0.154, 8.498, 3.267], [6.181, 9.806, 0.702], [7.136, 1.701, 7.404], [2.729, 4.577, 5.757], [3.545, 9.552, 0.707], [9.448, 6.043, 10.293], [7.595, 3.834, 10.841], [10.438, 6.428, 7.711], [4.538, 6.025, 4.154], [2.948, 8.12, 9.424]]}}, "notes_on_the_results": {"known_limit": "Over the 6 cells of amorphous Si₆₇B₃₃ oxynitride with 14% N, 8 of the 74 B atoms have only two neighbours. The learned potential's fast quench often leaves such atoms, so boron's coordination here, and the properties that depend on it, needn't be a real glass's."}, "run_times": ["melt and quench on the learned potential PET-MAD-S 1.6 (with VASP's single points, to correct its pressure), 5 runs (98 to 103 atoms): 5,559 to 7,319 s each on 4 vCPUs (AMD EPYC).", "r²SCAN+rVV10 relaxation in VASP, 6 runs (98 to 103 atoms): 219 to 906 s each on 16 vCPUs (AMD EPYC, Intel Xeon).", "r²SCAN response to a field in VASP, 4 runs (98 to 103 atoms): 735 to 1,676 s each on 16 vCPUs (AMD EPYC, Intel Xeon).", "r²SCAN response to a field in VASP (again, by damped steps, as the Born charges had missed their sum rule), 4 runs (98 to 103 atoms): 1,002 to 2,026 s each on 16 vCPUs (AMD EPYC, Intel Xeon).", "r²SCAN+rVV10 force constants in VASP, 4 runs (98 to 103 atoms): 422 to 570 s each on 16 vCPUs (AMD EPYC, Intel Xeon).", "r²SCAN+rVV10 elastic constants in VASP, 5 runs (98 to 103 atoms): 632 to 798 s each on 16 vCPUs (AMD EPYC, Intel Xeon).", "HSE06 levels in VASP, 4 runs (98 to 103 atoms): 127 to 178 s each on 16 vCPUs (AMD EPYC, Intel Xeon).", "r²SCAN optical spectrum in VASP, 4 runs (98 to 103 atoms): 370 to 602 s each on 16 vCPUs (AMD EPYC, Intel Xeon).", "r²SCAN+rVV10 elastic constants in VASP, with no result: 705 s on 16 vCPUs (Intel Xeon).", "melt and quench on the learned potential PET-MAD-S 1.6 (98 atoms): 3,539 s on 4 vCPUs (Intel Xeon)."]}